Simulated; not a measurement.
{"formula": "PaPuP2", "space_group": "R-3m", "property": "orbital make-up of the electronic states", "method": {"name": "r²SCAN, with Löwdin's projections of the states", "program": "our DFT code", "known_error": "In our tests on 61 crystals, our DFT code and VASP agreed within 0.05 eV on a centre and 1 point on a share nine times in ten, but another choice of orbitals often changes a share by 10 to 60% of itself, and typically moves a centre by 0.1 eV, or by 0.3 for an early metal's d and 0.7 for a metal's p."}, "notes": ["Our DFT code projects the states on free atoms' orbitals, made orthogonal by Löwdin's method, and our own script averages over energy, so counts and shares are approximate.", "A shell's centre is the mean energy of the middle 80% of its filled states, over all its element's atoms, and its marks are the means around their 10% and 90% points. Its count includes its share of the bonds, so a formally empty shell has one too.", "Energies are from the Fermi level, and states are counted down to −12 eV, or −17 for Pa 6d, Pu 6d and P 3p. A shell may have gaps between its marks, so its centre is a mean and needn't be a level. Weight in a distant band can pull a mark far out, and the centre too.", "In reality the 5f states of Pa and Pu are much changed by spin–orbit coupling and by correlation, which are left out, so their figures are only a rough guide.", "Densities of states are of both spins, and are converged to about 5%, except beside narrow peaks and in dips. Those at the Fermi level are averaged over about 0.1 eV, so beside a steep edge they take in its tail.", "The rest of the states lies in shells that aren't named, such as most elements' outer s, or in no orbital, as between the atoms. Most metals' empty p shells aren't projected on, so their neighbours' counts and shares take in part of that weight.", "The d shells of Pa and Pu are wide enough to take in part of the neighbours' states, so their weight in the filled states and at the Fermi level can be too high.", "The remaining notes are on the crystal's structure and ground state.", "Few compounds of Pa have been made, so a missing competing phase is likelier than usual.", "A partly filled 5f shell has several states in r²SCAN, and a calculation can end in one that is up to 0.1 eV per atom above the lowest, with another gap and another ranking of the magnetic orders. In our tests, r²SCAN's volumes for metals with moments on plutonium ran from 6% too small to 10% too large.", "The ground state's moments on plutonium are the spins alone, without the orbital moments that spin–orbit coupling brings. The real moments on plutonium, and their order, may be quite different, and in many such metals they vanish.", "DFT can miss strong correlation in the 5f bands of protactinium and plutonium, so the real states at the Fermi level may be quite different.", "r²SCAN can give a metal moments that are too large, or that the real one lacks, and can choose the wrong order."], "caution": "The crystal's structure or ground state is in some doubt; see the notes after the results.", "values": {"filled_shells": {"Pa 6d": {"electrons_per_atom": 3.0, "centre_eV": null, "lower_mark_eV": null, "upper_mark_eV": -0.8}, "Pa 5f": {"electrons_per_atom": 1.6, "centre_eV": -1.41, "lower_mark_eV": -3.9, "upper_mark_eV": -0.1}, "Pu 6d": {"electrons_per_atom": 2.4, "centre_eV": null, "lower_mark_eV": null, "upper_mark_eV": -0.6}, "Pu 5f": {"electrons_per_atom": 5.3, "centre_eV": -1.17, "lower_mark_eV": -2.2, "upper_mark_eV": -0.3}, "P 3p": {"electrons_per_atom": 3.4, "centre_eV": -3.01, "lower_mark_eV": -4.4, "upper_mark_eV": -2.1}}, "states_at_the_fermi_level_per_eV_per_atom": 0.68, "mean_states_per_eV_per_atom_in_ranges_from_the_fermi_level": {"−1.5 to 0 eV": 1.04, "−0.3 to 0 eV": 0.88, "0 to 0.3 eV": 1.64, "0 to 1.5 eV": 2.37}, "shares_at_the_fermi_level_percent": {"Pa 5f": 48, "Pu 5f": 24, "Pa 6d": 14, "Pu 6d": 9, "P 3p": 3, "the rest": 2}, "states_at_the_fermi_level_per_eV_per_atom_of_its_element": {"Pa 6d": 0.38, "Pa 5f": 1.32, "Pu 6d": 0.25, "Pu 5f": 0.66, "P 3p": 0.039}}, "structure": {"cell": {"a": 3.98, "c": 19.816}, "sites": [["Pa", "3a", 0, 0, 0], ["Pu", "3b", 0, 0, 0.5], ["P", "6c", 0, 0, 0.252]], "relaxed_in": "r²SCAN", "starting_structure": "a calculated one from the Alexandria database"}, "ground_state": {"method": "r²SCAN", "program": "our DFT code", "energy_above_hull_meV_per_atom": 0, "magnetic_order": "ferromagnetic"}, "notes_on_the_results": {"notes": ["Part of Pa 6d lies far down, among the s bands, which pull its lower mark down to −9.7 eV, and can pull its centre too, which comes out at −3.54 eV, so neither is given as a value.", "Part of Pu 6d lies far down, among the s bands, which pull its lower mark down to −10.2 eV, and can pull its centre too, which comes out at −3.47 eV, so neither is given as a value.", "Within 1.5 eV of the Fermi level the density of states, per eV and atom and averaged over about 0.1 eV, is highest (4.10) at +0.90 eV. It stays above half of that from +0.18 to +1.08 eV. Within 1.5 eV of the Fermi level it is lowest (0.54) at −0.75 eV.", "The remaining notes are on the crystal's structure and ground state.", "Spin–orbit coupling takes the ground state's density of states at the Fermi level from 0.68 to 0.84 per eV per atom. So large a change may come from a sharp peak, and is then unreliable."]}, "run_times": {"this_property": ["Our DFT code, r²SCAN single point with density of states (4 atoms, 11×11×11 k-mesh, 19×19×19 k-mesh for the density of states, spin-polarised): 28 s on 16 vCPUs (AMD EPYC)."]}}